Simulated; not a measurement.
{"material": "amorphous SiO₂/largely crystalline HfO₂ with an oxide layer of 75% Ta and 25% Ba", "family": "dipole layers between amorphous silica and largely crystalline hafnia", "design": {"dopant": "Ta", "codopant": "Ba", "share": 25}, "added_cations_1e14_per_cm2": {"Ba": 1.81, "Ta": 5.44}, "method": "Learned potentials made this structure. NEP89 quenched the two films, and PET-MAD relaxed them, and then, with every mass set to 25 u, melted the middle of the stack at 5000 K, held it at 3200 K for 4.5 ps, cooled it to 1400 K in 9 ps and then to 100 K, and relaxed it. r²SCAN at 500 eV (PAW, Γ point, dipole correction) then relaxed it for up to 12 steps, towards 0.12 eV/Å. Atoms tagged 0 stayed where the potentials put them, and those tagged 2 moved as one body. The undoped stacks' and crystalline oxides' values were calculated beforehand in the DFT code, with the same PAW files. A threshold shift is the vacuum step of a blank, which is the same stack with a layer of HfO₂, less this stack's.", "check_against_measurements": "This method missed its check: for six elements, differences between mean shifts were 0.32 V off, where 0.25 was allowed and predicting no change gives 0.44. That supports a large change's direction, and not its size. The other quantities are unchecked. No measured shift was compared for Ba.", "limits": "There is no silicon channel, gate metal or fixed charge, and the layer was put at the interface by hand. The potentials have no explicit long-range electrostatics. PET-MAD's energies favour large dipoles more than r²SCAN's do, so it probably exaggerates differences between layers. The slab's free faces can set its gap. The melt's height is fixed by an assumed volume for each oxide, which the added thickness mostly repeats.", "note": "This is one small glass. Its step scatters from glass to glass by 0.6 to 1.2 V, depending on the layer, so only the mean of many is a prediction. A state's shares are as the DFT code divides it among the atoms, and another division would give other shares.", "zero_of_the_shifts": "The blank only adds HfO₂ to HfO₂, which should shift nothing, yet its vacuum step lies 0.26 ± 0.05 V from that of the stack with no layer, for an unknown cause. So the zero of these shifts is unsure by about that much, and those from the blank were mostly more negative than the measured ones.", "threshold_shift_of_all_cells_V": {"mean": -0.51, "standard_error": 0.082, "cells": 127, "mean_from_the_stack_with_no_layer": -0.246}, "r2SCAN": {"vacuum_step_hafnia_less_silica_eV": -0.93, "slab_gap_eV": 4.063, "highest_filled_state_shares": {"O": 0.95, "Si": 0.0, "Hf": 0.04, "Ta": 0.0, "Ba": 0.0}, "lowest_empty_state_shares": {"O": 0.43, "Si": 0.0, "Hf": 0.23, "Ta": 0.34, "Ba": 0.0}, "threshold_shift_V": -0.895, "largest_force_left_eV_per_angstrom": 0.054, "dopants": {"Ba": {"effective_coordination_number": 6.01, "oxygen_bond_angstrom": 2.748, "share_of_its_oxygens_on_Si": 0.5, "share_of_its_oxygens_on_Hf": 0.25}, "Ta": {"effective_coordination_number": 4.26, "oxygen_bond_angstrom": 1.882, "share_of_its_oxygens_on_Si": 0.15, "share_of_its_oxygens_on_Hf": 0.65}}, "Si_O_Si_bridges": 45, "oxygens_on_one_Si": 6, "O_O_bonds": 0}, "structure_from_the_learned_potentials": {"cell_angstrom": [10.5, 10.5, 30.0], "elements": "O Si O O O O O O Si Si O O O Si O O O Si O O Si O O O Si Si O Si Si Si Si O O O O O O Si Si O Si O Si O O O O O Si Si O O O Si O O O Si O O Si O Si O O Si Si O O O O O Hf O O O Hf O O O O O O O O O Hf O Hf O O O O O O O Hf O O O O O Hf O Hf O O O Hf O Hf Hf Hf O O O Hf O Hf Hf O O O Hf Hf O Hf O Hf O O Hf O O O Hf O Hf Hf Hf O Hf O O O O O O Ta O O O O Ta O O Ta Ba O O Ba Ta O Ta O O O Ta O", "tags": "1100001100011111010100011011000110001000100101011100010010010101011010002121112222112222121221221112211112122222121211112112212221221111121221111111111111111111111111111", "positions_angstrom": [[0.176, 4.21, 12.116], [0.781, 1.1, 9.401], [7.84, 9.416, 5.828], [8.157, 5.403, 7.617], [1.144, 0.239, 6.075], [3.814, 4.537, 5.815], [6.006, 8.757, 10.462], [6.586, 0.883, 9.957], [5.002, 1.686, 6.35], [2.759, 5.348, 6.778], [5.724, 2.92, 5.604], [3.824, 0.826, 11.695], [4.169, 10.352, 9.383], [3.228, 10.183, 10.685], [9.218, 6.712, 12.137], [5.17, 7.248, 12.526], [7.448, 3.324, 9.126], [10.113, 5.545, 11.332], [1.737, 1.59, 8.197], [0.642, 0.255, 14.951], [8.158, 5.497, 5.99], [0.932, 2.723, 5.877], [3.029, 6.828, 6.196], [9.352, 5.039, 9.974], [10.303, 7.936, 11.718], [9.995, 9.21, 8.88], [9.781, 8.62, 10.347], [0.854, 2.752, 11.719], [6.322, 9.556, 6.394], [4.019, 7.942, 6.812], [8.679, 4.283, 8.668], [4.967, 6.171, 10.267], [0.866, 6.686, 11.263], [1.177, 5.092, 6.677], [6.14, 9.698, 8.012], [0.122, 8.522, 5.832], [0.53, 1.495, 12.692], [4.744, 5.787, 8.674], [5.435, 4.437, 6.059], [9.903, 0.354, 8.93], [5.896, 7.469, 13.979], [5.652, 0.36, 5.734], [0.051, 3.935, 6.455], [8.661, 0.803, 16.285], [9.838, 3.474, 7.849], [4.965, 2.9, 10.329], [8.956, 8.503, 7.868], [1.691, 0.091, 10.346], [10.464, 0.148, 13.487], [6.13, 2.323, 9.312], [4.578, 7.365, 8.249], [5.369, 8.294, 5.98], [9.338, 4.465, 5.501], [4.892, 7.699, 10.999], [8.583, 6.984, 5.59], [2.973, 9.179, 6.721], [0.279, 2.363, 10.263], [1.333, 9.26, 6.679], [5.412, 1.902, 7.896], [2.45, 3.065, 11.528], [9.041, 8.372, 6.246], [3.48, 8.587, 11.081], [1.845, 1.586, 6.577], [4.58, 7.583, 14.996], [5.596, 4.886, 7.621], [4.014, 2.463, 11.64], [5.765, 10.053, 9.496], [3.397, 1.702, 6.168], [0.227, 9.155, 12.716], [3.217, 5.222, 8.361], [0.969, 8.95, 8.235], [6.674, 5.241, 5.36], [6.481, 7.629, 24.213], [1.453, 2.786, 20.378], [10.437, 5.89, 24.587], [3.366, 0.712, 19.252], [0.138, 0.7, 16.88], [9.218, 2.543, 21.036], [2.379, 9.387, 24.634], [5.184, 9.378, 24.583], [2.697, 4.131, 22.81], [10.478, 4.142, 22.623], [9.715, 1.278, 18.741], [6.997, 3.79, 18.852], [2.38, 5.881, 24.628], [7.953, 0.632, 22.822], [6.479, 0.63, 24.21], [7.625, 9.383, 24.64], [10.451, 4.168, 20.486], [10.484, 0.633, 22.626], [4.642, 4.491, 15.942], [10.429, 2.394, 24.577], [2.703, 0.632, 22.819], [7.036, 5.984, 17.271], [5.234, 7.623, 22.625], [7.956, 7.636, 22.829], [5.498, 7.447, 20.583], [7.088, 7.73, 19.228], [9.449, 4.193, 18.706], [5.227, 4.128, 22.617], [2.373, 2.386, 24.629], [10.01, 2.771, 16.474], [8.496, 0.778, 20.344], [1.517, 8.785, 19.986], [5.127, 0.562, 20.526], [10.486, 7.648, 22.634], [9.686, 7.064, 18.674], [7.95, 4.138, 22.817], [3.818, 5.88, 23.1], [7.62, 2.383, 24.628], [9.068, 5.886, 23.113], [1.23, 4.135, 24.207], [0.401, 7.444, 17.009], [5.233, 0.625, 22.622], [5.12, 9.745, 18.378], [5.182, 5.874, 24.579], [7.993, 5.737, 19.043], [4.087, 3.995, 19.077], [10.458, 7.726, 20.476], [5.692, 3.789, 20.465], [5.178, 2.381, 24.576], [9.321, 9.411, 20.901], [2.882, 9.679, 16.894], [1.235, 7.636, 24.217], [1.23, 0.635, 24.211], [4.059, 5.927, 21.006], [3.819, 9.382, 23.105], [7.625, 5.879, 24.638], [9.063, 2.387, 23.103], [6.556, 5.673, 20.538], [10.435, 9.394, 24.598], [3.814, 2.382, 23.099], [6.616, 1.999, 20.728], [2.095, 7.201, 17.946], [4.18, 9.242, 20.913], [8.293, 2.567, 17.694], [6.8, 9.886, 20.457], [6.475, 4.13, 24.205], [3.09, 9.084, 18.854], [9.072, 9.386, 23.117], [2.704, 7.634, 22.822], [2.898, 5.816, 19.304], [4.097, 2.385, 20.937], [9.215, 5.856, 20.939], [1.807, 4.368, 18.268], [1.921, 3.832, 15.183], [6.889, 8.698, 14.03], [8.846, 0.203, 13.614], [2.733, 2.528, 19.13], [6.551, 6.019, 14.33], [3.165, 9.937, 14.028], [7.343, 3.35, 16.074], [10.45, 9.315, 17.304], [6.888, 9.434, 18.356], [4.253, 7.384, 19.005], [1.847, 1.961, 17.476], [6.388, 4.928, 15.895], [3.784, 1.793, 15.172], [7.33, 0.842, 18.522], [4.506, 3.1, 13.005], [3.198, 5.273, 13.523], [3.039, 8.716, 15.292], [7.379, 9.056, 16.612], [7.583, 10.281, 15.034], [6.129, 0.778, 15.03], [1.51, 7.657, 15.183], [1.257, 5.882, 20.436], [0.847, 4.043, 16.623], [10.426, 5.612, 16.283]]}, "structure_after_r2SCAN": {"cell_angstrom": [10.5, 10.5, 30.0], "elements": "O Si O O O O O O Si Si O O O Si O O O Si O O Si O O O Si Si O Si Si Si Si O O O O O O Si Si O Si O Si O O O O O Si Si O O O Si O O O Si O O Si O Si O O Si Si O O O O O Hf O O O Hf O O O O O O O O O Hf O Hf O O O O O O O Hf O O O O O Hf O Hf O O O Hf O Hf Hf Hf O O O Hf O Hf Hf O O O Hf Hf O Hf O Hf O O Hf O O O Hf O Hf Hf Hf O Hf O O O O O O Ta O O O O Ta O O Ta Ba O O Ba Ta O Ta O O O Ta O", "tags": "1100001100011111010100011011000110001000100101011100010010010101011010002121112222112222121221221112211112122222121211112112212221221111121221111111111111111111111111111", "positions_angstrom": [[0.255, 4.159, 12.103], [0.801, 1.073, 9.4], [7.84, 9.416, 5.828], [8.157, 5.403, 7.617], [1.144, 0.239, 6.075], [3.814, 4.537, 5.815], [6.018, 8.721, 10.475], [6.627, 0.851, 9.941], [5.002, 1.686, 6.35], [2.759, 5.348, 6.778], [5.724, 2.92, 5.604], [3.816, 0.726, 11.741], [4.198, 10.336, 9.407], [3.238, 10.109, 10.685], [9.373, 6.649, 12.153], [5.187, 7.128, 12.512], [7.448, 3.324, 9.126], [10.195, 5.476, 11.296], [1.737, 1.59, 8.197], [0.856, 0.043, 14.797], [8.158, 5.497, 5.99], [0.932, 2.723, 5.877], [3.029, 6.828, 6.196], [9.355, 4.993, 9.983], [10.427, 7.847, 11.623], [9.995, 9.21, 8.88], [9.789, 8.586, 10.332], [0.925, 2.694, 11.724], [6.322, 9.556, 6.394], [4.019, 7.942, 6.812], [8.679, 4.283, 8.668], [5.007, 6.133, 10.248], [0.925, 6.602, 11.059], [1.177, 5.092, 6.677], [6.14, 9.698, 8.012], [0.122, 8.522, 5.832], [0.589, 1.399, 12.638], [4.744, 5.787, 8.674], [5.435, 4.437, 6.059], [9.903, 0.354, 8.93], [6.078, 7.118, 13.888], [5.652, 0.36, 5.734], [0.051, 3.935, 6.455], [8.79, 0.346, 16.144], [9.838, 3.474, 7.849], [4.972, 2.821, 10.316], [8.956, 8.503, 7.868], [1.714, 0.042, 10.315], [10.619, -0.02, 13.37], [6.155, 2.29, 9.304], [4.578, 7.365, 8.249], [5.369, 8.294, 5.98], [9.338, 4.465, 5.501], [4.912, 7.642, 11.006], [8.583, 6.984, 5.59], [2.973, 9.179, 6.721], [0.352, 2.352, 10.259], [1.333, 9.26, 6.679], [5.412, 1.902, 7.896], [2.529, 3.0, 11.572], [9.041, 8.372, 6.246], [3.495, 8.512, 11.048], [1.845, 1.586, 6.577], [4.885, 7.259, 15.038], [5.596, 4.886, 7.621], [4.078, 2.357, 11.635], [5.79, 10.02, 9.511], [3.397, 1.702, 6.168], [0.482, 9.027, 12.588], [3.217, 5.222, 8.361], [0.969, 8.95, 8.235], [6.674, 5.241, 5.36], [6.624, 7.106, 24.037], [1.604, 2.348, 20.17], [10.58, 5.367, 24.41], [3.468, 0.226, 19.11], [0.284, 0.191, 16.744], [9.359, 2.025, 20.852], [2.522, 8.864, 24.457], [5.327, 8.855, 24.406], [2.84, 3.608, 22.633], [10.621, 3.619, 22.447], [9.879, 0.708, 18.58], [7.158, 3.306, 18.684], [2.523, 5.358, 24.451], [8.096, 0.109, 22.646], [6.622, 0.107, 24.033], [7.768, 8.86, 24.463], [10.561, 3.657, 20.323], [10.627, 0.11, 22.45], [4.787, 4.15, 15.84], [10.572, 1.871, 24.401], [2.846, 0.108, 22.642], [7.257, 5.497, 17.034], [5.377, 7.1, 22.448], [8.099, 7.113, 22.652], [5.652, 6.945, 20.406], [7.211, 7.231, 19.015], [9.616, 3.7, 18.52], [5.37, 3.605, 22.44], [2.516, 1.863, 24.452], [10.14, 2.264, 16.33], [8.648, 0.252, 20.181], [1.622, 8.311, 19.829], [5.258, 0.064, 20.352], [10.629, 7.124, 22.457], [9.845, 6.581, 18.483], [8.093, 3.614, 22.64], [3.961, 5.358, 22.924], [7.764, 1.86, 24.452], [9.211, 5.363, 22.936], [1.373, 3.612, 24.03], [0.553, 6.904, 16.813], [5.376, 0.102, 22.445], [5.231, 9.297, 18.211], [5.326, 5.351, 24.402], [8.139, 5.251, 18.848], [4.269, 3.5, 18.908], [10.597, 7.201, 20.307], [5.848, 3.292, 20.298], [5.321, 1.858, 24.399], [9.447, 8.876, 20.727], [2.917, 9.266, 16.797], [1.378, 7.113, 24.04], [1.373, 0.112, 24.035], [4.206, 5.419, 20.824], [3.962, 8.859, 22.929], [7.768, 5.356, 24.461], [9.206, 1.864, 22.927], [6.705, 5.179, 20.349], [10.578, 8.871, 24.421], [3.957, 1.859, 22.922], [6.746, 1.489, 20.552], [2.235, 6.758, 17.795], [4.311, 8.735, 20.736], [8.42, 2.08, 17.498], [6.927, 9.37, 20.276], [6.618, 3.608, 24.028], [3.218, 8.599, 18.737], [9.215, 8.864, 22.941], [2.847, 7.111, 22.645], [3.048, 5.336, 19.121], [4.232, 1.89, 20.76], [9.344, 5.348, 20.755], [2.048, 3.911, 18.016], [2.046, 3.314, 14.962], [7.178, 8.255, 13.851], [9.005, -0.087, 13.479], [2.901, 2.059, 18.953], [6.644, 5.602, 14.094], [3.33, 9.436, 13.928], [7.444, 2.868, 15.892], [10.488, 8.758, 16.83], [7.0, 8.956, 18.174], [4.405, 6.898, 18.833], [1.979, 1.517, 17.297], [6.541, 4.481, 15.675], [3.859, 1.327, 14.926], [7.488, 0.349, 18.362], [4.659, 2.917, 12.992], [3.314, 5.022, 13.583], [3.243, 8.269, 15.238], [7.447, 8.64, 16.416], [7.724, 9.879, 14.853], [6.238, 0.323, 14.818], [1.809, 7.102, 15.021], [1.386, 5.374, 20.222], [1.02, 3.498, 16.44], [10.607, 5.082, 16.083]]}, "run_times": ["melt and quench of 2 cells with the learned potential PET-MAD, 64 runs (169 atoms): 2,035 to 5,130 s each on 4 vCPUs (AMD EPYC, Intel Xeon).", "r²SCAN relaxation, 128 runs (169 atoms): 124 to 1,449 s each on 16 vCPUs (AMD EPYC, Intel Xeon).", "HSE06 single point, 4 runs (169 atoms): 440 to 736 s each on 16 vCPUs (AMD EPYC, Intel Xeon)."]}